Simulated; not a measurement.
{"conductor": "Mo (bcc)", "boundary": "Σ3 (112)[1-10] symmetric tilt boundary (the coherent twin)", "disorientation_deg": 60.0, "guest": "Cu", "series": ["The resistance that guests add to the Σ3 (112)[1-10] symmetric tilt boundary of Mo (bcc)", "The resistance that Cu adds to conductors' grain boundaries"], "method": "Landauer transmission at zero bias between two semi-infinite perfect crystals, from plane-wave PAW DFT in our DFT code, in r²SCAN, PBEsol and LAK (the meta-GGA of Lebeda, Aschebrock and Kümmel), all on one structure. The junction's potential comes from a slab of 39 atoms, with about 15 Å or more of each crystal, k-points that span 38 Å or more, a Gaussian smearing of 0.1 eV and no search for lower electronic states. Each crystal's potential comes from a bulk run of its own. The plane waves fade out smoothly around 450 eV in r²SCAN, 360 eV in PBEsol and 570 eV in LAK. The conductance per area, G, is averaged over the electrons' energies at 300 K, with the atoms at rest, and is summed over 2,187 inequivalent k-points in r²SCAN, which the program refined. With G₁ and G₂ the perfect crystals' ballistic conductances, the specific resistance is 1/G − (1/G₁ + 1/G₂)/2, a formula that takes the arriving electrons' directions to be randomised. 1 fΩ m² is 10⁻¹⁵ Ω m². Those sizes and methods are of the cell with 8.22 guests per nm². The clean boundary has the same cutoffs, in its own repeat.", "structure_found_by": "The clean boundary is flat, ordered and at 0 K. 3,682 trials on interatomic potentials, ranked by the learned potential PET-MAD, proposed its forms. r²SCAN relaxed the best in a periodic bicrystal, whose boundaries are about 13 Å apart, and this is the lowest that ended soundly, or the simplest that ties with it. It was then set between two perfect crystals at r²SCAN's lattice, which were held at the offset of that bicrystal's grains, and r²SCAN relaxed the 19 Å between them again, in a slab with about 7 Å or more of each. At 1.37 guests per nm², a learned potential proposed the guest's sites, r²SCAN relaxed 3 of them, and the lowest sound one was taken. Each denser cell starts from that site in a smaller repeat, with no new search, so it needn't be the lowest form at its coverage, and whether it would form wasn't calculated. Every cell was relaxed as a bicrystal with guests at one of its two boundaries, whose grains could part and slide, and then between perfect crystals as the clean one was. The guests are an ordered array, and not a random one. The dilute guest had no moment over 0.1 μB, so no cell has spin.", "tests": "On 15 ordered grain boundaries in 11 conductors, 25 Å of each crystal in the slab changed the resistance by at most 0.5%. Relaxing a region about 10 Å thicker around each of those boundaries changed its resistance by at most 2%. As a second code, SIESTA with TBtrans repeated 200 of our smaller ordered boundaries in PBEsol, on the same structures and by the same formula. Of those, 95 had a guest, and 183 were drawn at random. It gave no result on 2 more. Our DFT code's whole resistance differed from SIESTA's by a median 1.3%, and by at most 20%. In seven null tests, in which the guest was the host's own atom in a shaken supercell, the resistance came within 1.5% of the clean boundary's, and our margin for a real change is twice that. Without the refined run, what the guests add in the main method moved by a median 0.2% of the clean boundary's resistance, and by at most 3%, in 51 cells of 19 cases. A null test at copper's coherent twin was then 3.6% off, so without that run the margin is 7% at a boundary that reflects under a tenth.", "lab_check": "We found no usable measurement of what a known amount of an impurity adds to a boundary's resistance. On elemental metals' clean boundaries this method missed its lab check, as in earlier studies, since real polycrystals resisted up to several times as much.", "the_dilute_site": {"about": "In r²SCAN, PBEsol and RPBE, on r²SCAN's structures, scaled to each method's lattice, at a fixed length and at 0 K. A negative energy favours the boundary over the guest's lowest site in the bulk. In 20 tests, twice the area moved such an energy by about 0.04 eV on average (3 to 6% of the mean size), and by 0.2 eV at most. The lab check above isn't of these energies.", "sort": "in place of Mo", "distance_from_the_boundary's_plane_A": 1.4, "segregation_energy_eV": {"r²SCAN": -0.32, "PBEsol": -0.29, "RPBE": -0.28}}, "by_coverage": [{"guests_per_nm2": 1.37, "guests'_spacing_along_their_rows_and_between_those_A": [8.9, 8.2], "doubts": ["Some of these results are doubtful; see the notes after them."], "results": {"r²SCAN": {"specific_resistance_fOhm_m2": 0.717, "conductance_per_fOhm_m2": 0.6447, "perfect_crystal's_ballistic_conductance_per_fOhm_m2": 1.2, "percent_of_channels_reflected": 46.3, "program's_estimate_of_the_k_sum's_error_in_the_conductance_percent": 0.9}, "PBEsol": {"specific_resistance_fOhm_m2": 0.695, "conductance_per_fOhm_m2": 0.666, "perfect_crystal's_ballistic_conductance_per_fOhm_m2": 1.24, "percent_of_channels_reflected": 46.3, "program's_estimate_of_the_k_sum's_error_in_the_conductance_percent": 0.9}, "LAK": {"specific_resistance_fOhm_m2": 0.747, "conductance_per_fOhm_m2": 0.6197, "perfect_crystal's_ballistic_conductance_per_fOhm_m2": 1.15, "percent_of_channels_reflected": 46.3, "program's_estimate_of_the_k_sum's_error_in_the_conductance_percent": 0.8}}, "clean_boundary's_specific_resistance_fOhm_m2": {"r²SCAN": 0.66, "PBEsol": 0.648, "LAK": 0.676}, "added_resistance_fOhm_m2": {"r²SCAN": 0.057, "PBEsol": 0.047, "LAK": 0.07}, "added_as_percent_of_the_clean": {"r²SCAN": 9, "PBEsol": 7, "LAK": 10}, "agreement": "All 3 methods with a value have it raise the resistance, by 7% to 10%.", "in_r²SCAN": {"guest's_neighbours_within_1.25_times_its_shortest_bonds_A": {"Mo": [2.66, 2.69, 2.7, 2.7, 2.73, 2.74, 2.81, 2.81, 3.02, 3.09, 3.09, 3.1, 3.1]}, "widening_over_the_clean_boundary_A": -0.03, "grains'_slide_from_the_start_A": 0.08, "largest_change_in_a_distance_under_3.5_A_from_the_start_A": 0.03, "guest's_Bader_charge_e": -0.41}, "notes_on_the_results": {"doubts": ["In r²SCAN and PBEsol and LAK this cell or the clean one lacks the second, refined self-consistent run, so their difference is less sure.", "In the transmission's longer slab r²SCAN leaves a force of 0.11 eV/Å on a relaxed atom."]}}, {"guests_per_nm2": 2.74, "guests'_spacing_along_their_rows_and_between_those_A": [5.2, 7.0], "doubts": ["Some of these results are doubtful; see the notes after them."], "results": {"r²SCAN": {"specific_resistance_fOhm_m2": 0.791, "conductance_per_fOhm_m2": 0.6154, "perfect_crystal's_ballistic_conductance_per_fOhm_m2": 1.2, "percent_of_channels_reflected": 48.7, "program's_estimate_of_the_k_sum's_error_in_the_conductance_percent": 0.7}, "PBEsol": {"specific_resistance_fOhm_m2": 0.77, "conductance_per_fOhm_m2": 0.634, "perfect_crystal's_ballistic_conductance_per_fOhm_m2": 1.24, "percent_of_channels_reflected": 48.8, "program's_estimate_of_the_k_sum's_error_in_the_conductance_percent": 0.8}, "LAK": {"specific_resistance_fOhm_m2": 0.82, "conductance_per_fOhm_m2": 0.5925, "perfect_crystal's_ballistic_conductance_per_fOhm_m2": 1.15, "percent_of_channels_reflected": 48.6, "program's_estimate_of_the_k_sum's_error_in_the_conductance_percent": 0.7}}, "clean_boundary's_specific_resistance_fOhm_m2": {"r²SCAN": 0.66, "PBEsol": 0.648, "LAK": 0.676}, "added_resistance_fOhm_m2": {"r²SCAN": 0.131, "PBEsol": 0.121, "LAK": 0.144}, "added_as_percent_of_the_clean": {"r²SCAN": 20, "PBEsol": 19, "LAK": 21}, "agreement": "All 3 methods with a value have it raise the resistance, by 19% to 21%.", "in_r²SCAN": {"guest's_neighbours_within_1.25_times_its_shortest_bonds_A": {"Mo": [2.66, 2.69, 2.69, 2.71, 2.73, 2.74, 2.82, 2.86, 2.99, 3.07, 3.07, 3.1, 3.1]}, "widening_over_the_clean_boundary_A": -0.08, "grains'_slide_from_the_start_A": 0.14, "largest_change_in_a_distance_under_3.5_A_from_the_start_A": 0.1, "guest's_Bader_charge_e": -0.39}, "notes_on_the_results": {"doubts": ["In r²SCAN and PBEsol and LAK this cell or the clean one lacks the second, refined self-consistent run, so their difference is less sure.", "In the transmission's longer slab r²SCAN leaves a force of 0.12 eV/Å on a relaxed atom."]}}, {"guests_per_nm2": 8.22, "guests'_spacing_along_their_rows_and_between_those_A": [2.7, 4.5], "doubts": ["Some of these results are doubtful; see the notes after them."], "results": {"r²SCAN": {"specific_resistance_fOhm_m2": 0.863, "conductance_per_fOhm_m2": 0.5893, "perfect_crystal's_ballistic_conductance_per_fOhm_m2": 1.2, "percent_of_channels_reflected": 50.9, "program's_estimate_of_the_k_sum's_error_in_the_conductance_percent": 0.6}, "PBEsol": {"specific_resistance_fOhm_m2": 0.842, "conductance_per_fOhm_m2": 0.607, "perfect_crystal's_ballistic_conductance_per_fOhm_m2": 1.24, "percent_of_channels_reflected": 51.1, "program's_estimate_of_the_k_sum's_error_in_the_conductance_percent": 0.6}, "LAK": {"specific_resistance_fOhm_m2": 0.893, "conductance_per_fOhm_m2": 0.5681, "perfect_crystal's_ballistic_conductance_per_fOhm_m2": 1.15, "percent_of_channels_reflected": 50.7, "program's_estimate_of_the_k_sum's_error_in_the_conductance_percent": 0.6}}, "clean_boundary's_specific_resistance_fOhm_m2": {"r²SCAN": 0.66, "PBEsol": 0.648, "LAK": 0.676}, "added_resistance_fOhm_m2": {"r²SCAN": 0.203, "PBEsol": 0.193, "LAK": 0.217}, "added_as_percent_of_the_clean": {"r²SCAN": 31, "PBEsol": 30, "LAK": 32}, "agreement": "All 3 methods with a value have it raise the resistance, by 30% to 32%.", "in_r²SCAN": {"guest's_neighbours_within_1.25_times_its_shortest_bonds_A": {"Mo": [2.58, 2.65, 2.65, 2.75, 2.88, 2.88, 2.9, 2.9, 2.91], "Cu": [2.73, 2.73]}, "widening_over_the_clean_boundary_A": -0.21, "grains'_slide_from_the_start_A": 0.25, "largest_change_in_a_distance_under_3.5_A_from_the_start_A": 0.4, "guest's_Bader_charge_e": -0.3}, "notes_on_the_results": {"doubts": ["In r²SCAN and PBEsol and LAK this cell or the clean one lacks the second, refined self-consistent run, so their difference is less sure.", "In the transmission's longer slab r²SCAN leaves a force of 0.12 eV/Å on a relaxed atom."]}}], "the_boundary": {"about": "In r²SCAN, for the clean boundary in the periodic bicrystal. A bond joins atoms within 3.8 Å. An atom is disturbed if its neighbours lie, as a root mean square, over a tenth of the shortest bond from their places in either grain.", "lattice_constants_A": [3.151, 3.151, 3.151], "energy_J_m2": 0.627, "excess_volume_A3_per_A2": 0.07, "repeat's_area_A2": 12.2, "the_boundary's_plane_is": "a mirror", "disturbed_atoms_per_nm2": 24.7, "net_bonds_missing_per_nm2": 8.2, "shortest_distances_A": {"bicrystal": {"Mo–Mo": 2.69}, "bulk": {"Mo–Mo": 2.73}}}, "structure_at_8.22_guests_per_nm2": {"guest's_place_among_the_atoms_between_counted_from_0": 6, "repeat_in_the_plane_A": [[4.4559, 0.0, 0.0], [0.0, 2.7287, 0.0]], "lower_crystal": {"fills_the_heights_below_A": 3.26, "vectors_A": [[0.0, 2.7287, 0.0], [-4.4559, 0.0, 0.0], [2.2279, -0.9096, 1.2863]], "atoms_A": [["Mo", -0.005, 1.354, 6.476]]}, "atoms_between_A": [["Mo", -0.005, 0.451, 3.908], ["Mo", 2.222, 2.275, 5.186], ["Mo", -0.005, 1.347, 6.482], ["Mo", 2.223, 0.456, 7.743], ["Mo", -0.005, 2.249, 9.065], ["Mo", 2.222, 1.334, 10.252], ["Cu", 4.45, 0.719, 11.541], ["Mo", 2.222, 2.108, 12.784], ["Mo", 4.45, 0.211, 14.074], ["Mo", 2.222, 1.133, 15.364], ["Mo", 4.45, 2.023, 16.627], ["Mo", 2.222, 0.217, 17.927], ["Mo", 4.45, 1.112, 19.207], ["Mo", 2.222, 2.028, 20.498], ["Mo", 4.45, 0.217, 21.777]], "upper_crystal": {"fills_the_heights_above_A": 22.42, "vectors_A": [[0.0, -2.7287, 0.0], [4.4559, 0.0, 0.0], [-2.2279, 0.9096, 1.2863]], "atoms_A": [["Mo", -0.006, 1.117, 19.204]]}}, "run_times": ["r²SCAN relaxation between two leads, in our DFT code, 2 runs (25 atoms): 26 to 228 s each on 16 vCPUs (AMD EPYC, Intel Xeon).", "r²SCAN relaxation of a bicrystal and its third vector, in our DFT code (120 atoms): 157 s on 32 vCPUs (AMD EPYC).", "r²SCAN relaxation of a bicrystal and its third vector, in our DFT code (120 atoms): 13 s on one H200.", "r²SCAN relaxation between two leads, in our DFT code, 2 runs (75 to 150 atoms): 104 to 701 s each on 32 vCPUs (AMD EPYC, Intel Xeon).", "r²SCAN transmission in our DFT code (234 atoms): 370 s on one H100.", "PBEsol transmission in our DFT code (234 atoms): 325 s on one H100.", "LAK transmission in our DFT code (234 atoms): 570 s on one H100.", "r²SCAN transmission in our DFT code, 2 runs (39 atoms): 215 to 593 s each on 16 vCPUs (AMD EPYC).", "PBEsol transmission in our DFT code, 2 runs (39 atoms): 212 to 397 s each on 16 vCPUs (AMD EPYC).", "LAK transmission in our DFT code, 2 runs (39 atoms): 343 to 761 s each on 16 vCPUs (AMD EPYC).", "r²SCAN relaxation of a bicrystal and its third vector, in our DFT code, 4 runs (20 to 60 atoms): 15 to 126 s each on 16 vCPUs (AMD EPYC).", "r²SCAN transmission in our DFT code (117 atoms): 1,175 s on 32 vCPUs (AMD EPYC).", "PBEsol transmission in our DFT code (117 atoms): 1,430 s on 32 vCPUs (Intel Xeon).", "LAK transmission in our DFT code (117 atoms): 1,992 s on 32 vCPUs (AMD EPYC)."]}